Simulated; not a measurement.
{"formula": "La2Rh2Sb", "space_group": "Immm", "property": "orbital make-up of the electronic states", "method": {"name": "r²SCAN, with Löwdin's projections of the states", "program": "our DFT code", "known_error": "In our tests on 61 crystals, our DFT code and VASP agreed within 0.05 eV on a centre and 1 point on a share nine times in ten, but another choice of orbitals often changes a share by 10 to 60% of itself, and typically moves a centre by 0.1 eV, or by 0.3 for an early metal's d and 0.7 for a metal's p."}, "notes": ["Our DFT code projects the states on free atoms' orbitals, made orthogonal by Löwdin's method, and our own script averages over energy, so counts and shares are approximate.", "A shell's centre is the mean energy of the middle 80% of its filled states, over all its element's atoms, and its marks are the means around their 10% and 90% points. Its count includes its share of the bonds, so a formally empty shell has one too.", "Energies are from the Fermi level, and states are counted down to −12 eV, or −17 for La 5d, Sb 5s and Sb 5p. A shell may have gaps between its marks, so its centre is a mean and needn't be a level. Weight in a distant band can pull a mark far out, and the centre too.", "Densities of states are of both spins, and are converged to about 5%, except beside narrow peaks and in dips. Those at the Fermi level are averaged over about 0.1 eV, so beside a steep edge they take in its tail.", "The rest of the states lies in shells that aren't named, such as most elements' outer s, or in no orbital, as between the atoms. Most metals' empty p shells aren't projected on, so their neighbours' counts and shares take in part of that weight.", "The d shell of La is wide enough to take in part of the neighbours' states, so its weight in the filled states and at the Fermi level can be too high.", "The f shell of La is empty in the free atom, so its count is mixed in from other states, and its weight in the filled states and at the Fermi level depends much on the projection.", "These states are calculated without spin–orbit coupling, which would split Sb 5p."], "structure": {"cell": {"a": 4.604, "b": 5.921, "c": 8.546}, "sites": [["La", "4i", 0, 0, 0.2941], ["Rh", "4g", 0, 0.2665, 0], ["Sb", "2b", 0, 0.5, 0.5]], "relaxed_in": "r²SCAN", "starting_structure": "a calculated one from the Alexandria database"}, "values": {"filled_shells": {"La 5d": {"electrons_per_atom": 2.1, "centre_eV": -2.41, "lower_mark_eV": -5.8, "upper_mark_eV": -0.5}, "La 4f": {"electrons_per_atom": 0.2, "centre_eV": -1.64, "lower_mark_eV": -3.4, "upper_mark_eV": -0.4}, "Rh 4d": {"electrons_per_atom": 8.4, "centre_eV": -2.12, "lower_mark_eV": -3.6, "upper_mark_eV": -0.9}, "Sb 5s": {"electrons_per_atom": 1.5, "centre_eV": -9.81, "lower_mark_eV": -10.0, "upper_mark_eV": -6.5}, "Sb 5p": {"electrons_per_atom": 3.4, "centre_eV": -3.16, "lower_mark_eV": -4.6, "upper_mark_eV": -0.6}}, "states_at_the_fermi_level_per_eV_per_atom": 0.45, "mean_states_per_eV_per_atom_in_ranges_from_the_fermi_level": {"−1.5 to 0 eV": 0.95, "−0.3 to 0 eV": 0.51, "0 to 0.3 eV": 0.47, "0 to 1.5 eV": 0.61}, "shares_at_the_fermi_level_percent": {"La 5d": 39, "Rh 4d": 30, "Sb 5p": 13, "La 4f": 5, "Sb 5s": 1, "the rest": 12}, "states_at_the_fermi_level_per_eV_per_atom_of_its_element": {"La 5d": 0.44, "La 4f": 0.054, "Rh 4d": 0.34, "Sb 5s": 0.022, "Sb 5p": 0.29}}, "ground_state": {"method": "r²SCAN", "program": "our DFT code", "energy_above_hull_meV_per_atom": 68, "magnetic_order": "none"}, "notes_on_the_results": {"notes": ["Within 1.5 eV of the Fermi level the density of states, per eV and atom and averaged over about 0.1 eV, is highest (1.40) at −1.20 eV. It stays above half of that from −2.98 to −0.28 eV, which reaches beyond those 1.5 eV. Within 1.5 eV of the Fermi level it is lowest (0.32) at +0.40 eV."]}, "run_times": {"this_property": ["Our DFT code, r²SCAN single point with density of states (5 atoms, 10×10×10 k-mesh, 18×18×18 k-mesh for the density of states): 25 s on 16 vCPUs (AMD EPYC)."]}}